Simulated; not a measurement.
{"formula": "Cu2HgSiTeS3", "space_group": "Cm", "property": "point defect", "of": {"defect": "S on Te's site"}, "method": {"name": "HSE06 supercell at one k-point, with the atoms held where r²SCAN left them after a search in PBEsol, and corrected for its size", "program": "VASP 6.6.1, with our DFT code for the band gap and the permittivities, and pydefect 0.10.1 for the correction"}, "notes": ["Charges from +2 to −2 were calculated, in a supercell of 48 atoms whose images lie 10.3 Å apart. There, at one mean-value k-point, away from Γ, VASP relaxed 15 defect structures with PBEsol, and then, with r²SCAN, the best at each charge that the defect held. A relaxation stops, often at its first step in the second functional, once it is predicted to gain under 4 meV more in the first or 8 meV in the second, and that gain is counted. One that runs out of steps may have up to 50 meV left. The size correction (after Kumagai and Oba) uses a static permittivity of 12 to 21 by axis.", "VASP then ran HSE06 on one of the defect's structures and on the perfect cell, with the atoms held. Those are the states that were stable in r²SCAN or might become so, and the hybrid hasn't tested any other charge. The valence-band top is the perfect cell's highest level, moved by r²SCAN's step from its k-point to the true top, and the gap of 1.2 eV is HSE06's by our DFT code. These values leave out spin–orbit coupling, which hardly changes the ground state's gap.", "An electron that might trap itself beside it wasn't sought. Only the nearest neighbours are listed, so longer bonds may be left out.", "The remaining notes are on the crystal's structure and ground state.", "r²SCAN puts Cu's and Ag's filled d levels too high, so such a compound's gap is typically 0.6 to 1.1 eV too narrow, and can close."], "structure": {"cell": {"a": 8.026, "b": 7.975, "c": 6.559, "beta": 125.86}, "sites": [["Cu", "4b", 0, 0.2242, 0], ["Hg", "2a", 0.4974, 0, 0.4831], ["Si", "2a", 0.9566, 0, 0.454], ["Te", "2a", 0.341, 0, 0.7563], ["S", "2a", 0.8876, 0, 0.7272], ["S", "4b", 0.348, 0.2834, 0.2122]], "relaxed_in": "r²SCAN", "starting_structure": "a calculated one from the Open Quantum Materials Database"}, "values": {"host_band_gap_eV": 1.21, "stable_charges": [0], "transition_levels": []}, "ground_state": {"method": "r²SCAN", "program": "our DFT code", "energy_above_hull_meV_per_atom": 91, "magnetic_order": "none"}, "notes_on_the_results": {"notes": ["The defect is neutral at every Fermi level, with no level found in the gap. No positive state was found to be stable in the gap. No negative state was found to be stable in the gap.", "Counting from the valence-band top, the study from r²SCAN's energies, in the same gap, has no level in the gap.", "At a charge of 0, it has 1 Si at 2.19 Å, 2 Cu at 2.35 Å and 1 Hg at 2.58 Å, where Te had 1 Si at 2.51 Å, 2 Cu at 2.58 Å and 1 Hg at 2.72 Å."], "on_the_method": {"known_error": "This sort of defect wasn't checked systematically, but donors' levels deeper than 0.1 eV were 0.3 eV from measured ones on average, and anion vacancies' 0.5 eV."}}, "run_times": {"this_property": ["Our DFT code, r²SCAN single point (8 atoms, 60 k-points): 6 s on 4 vCPUs (AMD EPYC 9R45).", "Our DFT code, HSE06 single point with band energies (8 atoms, 80 k-points, bands at 2 k-points): 82 s on 16 vCPUs (Intel Xeon).", "Our DFT code, r²SCAN single point with band energies (8 atoms, 5×5×5 k-mesh, bands at 4 k-points): 12 s on 4 vCPUs (Intel Xeon).", "Our DFT code, r²SCAN DFPT Γ-point phonons, permittivity and Born charges with their ground state (8 atoms, 245 k-points, further k-points of its own for the field's response): 90 s on 16 vCPUs (AMD EPYC).", "pydefect, finite-size charge corrections, 14 runs: 2 to 3 s each on 4 vCPUs (AMD EPYC), summing to 32 s.", "Its runs, timed or not, include those on the perfect crystal, and the semilocal search for the defect's structures."]}}